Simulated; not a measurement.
{"formula": "CdS", "space_group": "P6_3mc", "property": "point defect", "of": {"defect": "S vacancy"}, "method": {"name": "DD-RSH-CAM supercell at one k-point, with the atoms relaxed from where r²SCAN+rVV10 left them after a search in PBEsol, and corrected for its size, with r²SCAN+rVV10's changes of energy in a larger supercell of 96 atoms", "program": "VASP 6.6.1, with our DFT code for the band gap and the permittivities, and pydefect 0.10.1 for the correction", "known_error": "Seven anion vacancies' levels were 0.2 eV from measured ones on average; those tests had no larger supercell and no relaxation in the hybrid."}, "notes": ["Charges from +2 to 0 were calculated, in a supercell of 48 atoms whose images lie 10.7 Å apart. There, at one mean-value k-point, away from Γ, VASP relaxed seven defect structures with PBEsol, and then, with r²SCAN+rVV10, the best at each charge that the defect held. A relaxation stops, often at its first step in the second functional, once it is predicted to gain under 4 meV more in the first or 8 meV in the second, and that gain is counted. One that runs out of steps may have up to 50 meV left. The size correction (after Kumagai and Oba) uses a static permittivity of 8.5 to 9.1 by axis.", "The remaining notes are on the crystal's structure and ground state.", "The gap in r²SCAN+rVV10 is typically 20 to 30% too narrow, by our tests."], "caution": "Some of these results are doubtful; see the notes after them.", "structure": {"cell": {"a": 4.145, "c": 6.733}, "sites": [["Cd", "2b", "1/3", "2/3", 0], ["S", "2b", "1/3", "2/3", 0.377]], "relaxed_in": "r²SCAN+rVV10", "starting_structure": "a measured one from the Crystallography Open Database"}, "values": {"host_band_gap_eV": 2.82, "stable_charges": [2, 0], "further_charges_may_be_stable": true, "transition_levels": [{"charges": "+2/0", "above_valence_band_eV": 1.65, "below_conduction_band_eV": 1.17}]}, "ground_state": {"method": "r²SCAN+rVV10", "program": "our DFT code", "energy_above_hull_meV_per_atom": 0, "magnetic_order": "none"}, "notes_on_the_results": {"notes": ["VASP then relaxed the perfect cell and four of the defect's structures in DD-RSH-CAM, on the same lattice but without dispersion forces. The perfect cell's atoms hardly moved. The valence-band top is the perfect cell's highest level, moved by r²SCAN's step from its k-point to the true top, and the gap of 2.8 eV is DD-RSH-CAM's by our DFT code. DD-RSH-CAM's share of exact exchange falls from 100% at short range to 18% at long range, which is the inverse of the crystal's electronic permittivity, and is half way between at 0.4 Å.", "With r²SCAN+rVV10, VASP also relaxed the states that are stable or nearly so in a larger supercell, of 96 atoms whose images lie 13.5 Å apart, and corrected them likewise. That changed their energies by +0.01 eV at +2, 0.00 eV at +1 and −0.07 eV at 0. DD-RSH-CAM wasn't run in that cell, and its energies at those charges are given the same changes.", "As the Fermi level rises through the gap, the defect's charge goes from +2 to 0. (+2/0) lies 1.65 eV above the valence-band top and 1.17 eV below the conduction-band bottom. It takes more than one electron at once (negative U), and there the charge +1 lies 0.46 eV higher. No negative state was found to be stable in the gap.", "Counting from the valence-band top, the study from r²SCAN+rVV10's energies, in HSE06's gap of 2.2 eV, has (+2/0) at 1.06 eV. That puts (+2/0) 1.17 eV below HSE06's conduction-band bottom.", "At a charge of +2, its 4 nearest Cd (at first 2.53 Å away) move about 0.6 Å outwards. At a charge of 0, its 4 nearest Cd (at first 2.53 Å away) move by up to 0.5 Å outwards and 0.5 Å inwards.", "The defect's own relaxation in DD-RSH-CAM gained 0.01 eV at +2, 0.00 eV at +1 and 0.03 eV at 0.", "The following capture's numbers are only for information, and aren't settled, since one of its two states isn't counted as stable. At a charge of +1 the defect can capture an electron from the conduction-band bottom, which frees 1.63 eV. The atoms then move, by 13.5 amu^½ Å in mass-weighted distance, and give 1.10 eV to phonons, so the emission peaks at 0.54 eV. Of that relaxation, 0.12 eV is the correction for the cell's size, mostly for the ions' polarisation beyond it. The motion and its forces are only those within the cell. By the forces that set off that motion, the phonons' mean energy is 11 meV, and so the Huang–Rhys factor is 96. That makes the band 0.26 eV wide at half its height in the cold, and 0.57 eV at 300 K. The two states' parabolas cross 0.07 eV up, which is the classical barrier to capture without light. Any error in DD-RSH-CAM's gap passes into these energies. This capture is at the level (+1/0), 1.19 eV above the valence-band top and 1.63 eV below the conduction-band bottom. That isn't among the levels above, since the state at a charge of +1 misses being stable by 0.46 eV where it comes nearest. In that state, with one unpaired electron, its 4 nearest Cd (at first 2.53 Å away) move by up to 0.3 Å outwards and 0.2 Å inwards.", "No run was made at a negative charge, since the search stops where PBEsol shows no level of the defect's own for more electrons, so such a state isn't ruled out."]}, "run_times": {"this_property": ["Our DFT code, r²SCAN DFPT permittivity and Born charges with their ground state (4 atoms, 196 k-points, 600-point k-mesh for the density and further k-points of its own for the field's response): 41 s on 4 vCPUs (AMD EPYC).", "Our DFT code, RPA@r²SCAN dielectric matrix at one q-point with its ground state (4 atoms, 2×2×2 k-mesh, 899 empty bands, 150 eV screening cutoff): 7 s on 16 vCPUs (AMD EPYC).", "Our DFT code, DD-RSH-CAM single point (4 atoms, 144 k-points): 13 s on 16 vCPUs (AMD EPYC).", "Our DFT code, r²SCAN single point, 2 runs (4 atoms): 6 s (144 k-points) and 8 s (486 k-points) on 4 vCPUs (AMD EPYC).", "Our DFT code, r²SCAN single point with band energies, 3 runs (4 atoms): from 5 s (144 k-points, bands at 3 k-points) to 6 s (245 k-points, bands at 4 k-points) on 4 vCPUs (AMD EPYC), summing to 17 s.", "Our DFT code, HSE06 single point (4 atoms, 144 k-points): 10 s on 16 vCPUs (AMD EPYC).", "Our DFT code, r²SCAN DFPT Γ-point phonons, permittivity and Born charges with their ground state (4 atoms, 196 k-points, 600-point k-mesh for the density and further k-points of its own for the field's response): 61 s on 4 vCPUs (AMD EPYC).", "pydefect, finite-size charge corrections, 15 runs: 2 to 3 s each on 4 vCPUs, summing to 32 s.", "Its runs, timed or not, include those on the perfect crystal, and the semilocal search for the defect's structures."]}}